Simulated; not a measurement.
{"formula": "Sr3Sn2O7", "space_group": "I4/mmm", "property": "Bader charges", "method": {"name": "r²SCAN, with Bader's analysis of the density", "program": "our DFT code", "known_error": "In our tests on over 100 crystals, our DFT code's and VASP's mean charges of an element differed by 0.01 e in the median, and by about 0.3 e at most, in perchlorates, where our DFT code's match a calculation with all the electrons."}, "notes": ["A Bader charge is not an oxidation state: in a salt it's usually smaller, and in an alloy it also counts how the atoms share the space.", "Our own script averages the atoms' charges, and gives any maximum of the density on a bond between two like atoms of a non-metal or metalloid to those atoms.", "The values leave out spin–orbit coupling.", "The remaining notes are on the crystal's structure and ground state.", "The gap in r²SCAN is typically 20 to 30% too narrow, by our tests."], "values": {"mean_charges_e": {"Sr": 1.62, "Sn": 2.59, "O": -1.44}, "mean_basin_volumes_Å3": {"Sr": 17.0, "Sn": 9.2, "O": 14.5}}, "structure": {"cell": {"a": 4.063, "c": 20.671}, "sites": [["Sr", "2a", 0, 0, 0], ["Sr", "4e", 0, 0, 0.1857], ["Sn", "4e", 0, 0, 0.4011], ["O", "2b", 0, 0, 0.5], ["O", "4e", 0, 0, 0.3021], ["O", "8g", 0, 0.5, 0.097]], "relaxed_in": "r²SCAN", "starting_structure": "a calculated one from the Alexandria database"}, "ground_state": {"method": "r²SCAN", "program": "our DFT code", "energy_above_hull_meV_per_atom": 14, "magnetic_order": "none"}, "notes_on_the_results": {"notes": ["The remaining notes are on the crystal's structure and ground state.", "Another structure of this formula, one from the Materials Project in space group Cmcm, lies 13 meV per atom below the crystal."]}, "run_times": {"this_property": ["Our DFT code, r²SCAN single point with Bader charges (12 atoms, 243 k-points): 9 s on 4 vCPUs (AMD EPYC)."]}}